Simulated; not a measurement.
{"material": "amorphous In₂O₃", "defect": "C in place of O", "method": "These results are calculated by density functional theory, in the hybrid HSE06 unless a key names another functional. The film is modelled by 6 periodic cells, with no surface, which were chosen from 8 for a low energy and a wide gap. First the learned potential PET-MAD-S 1.6 quenched them from the melt at about 60 K/ps, with springs to keep hot anions from pairing. r²SCAN then aged each by keeping whichever of over 100 local disturbances lowered it, and r²SCAN+rVV10 relaxed it to zero stress. Plain r²SCAN then relaxed its atoms once more. Each site is a random O atom of a cell. The film only relaxes about the defect, and isn't melted or annealed with it, so an impurity that was there during growth may be bonded otherwise. Our plane-wave PAW DFT code relaxed each charge at fixed volume and spin, first in r²SCAN (500 eV) from distorted starts and from the neighbouring charges' structures, and then in HSE06 (450 eV) from the best of those, at the k-point (¼, ¼, ¼), with Γ too for the band edges. Spin–orbit coupling and zero-point motion are left out. Charged cells have Kumagai and Oba's correction, and vertical levels that of Gake et al., both in our own code, with the film's dielectric constants from perturbation theory in r²SCAN, at Γ in one to three of its cells.", "known_error": "In our tests, mostly on vacancies, H and main-group guests in oxides and nitrides, a site's thermodynamic level in HSE06 moved by 0.05 eV in VASP at the same structures (root mean square), by 0.2 in a cell four times as large, and by 0.2 with 60% more starts, which moved a mean of six sites by 0.1. Most hardly moved, and a few by 1 eV or more. Those starts moved HSE06's vertical levels by 0.4 eV, and formation energies in both HSE06 and r²SCAN by 0.2, apart from two sites in Si₃N₄. Where we compared them, HSE06's gaps of such cells lay from about 1.5 eV under measured ones (SiO₂ and AlN) to about 1 over (Nb₂O₅), so whether a level near an edge is in a real film's gap isn't settled.", "check_against_measurements": "In HSE06, eleven vertical levels in amorphous oxides were 0.9 eV from measured absorption, photoemission and detrapping energies (root mean square), which misses our bar of 0.6, though an absorption also has the attraction that these leave out. The error in a change was 1.2 eV, against 2.1 for predicting none. HSE06's thermodynamic levels in two silicate glasses failed against redox potentials in melts: under 80% of pairs were in order, and changes were worse than predicting none. A melt compensates each charge and these cells don't, and the errors follow the defect's charge, by about 1 eV for each unit.", "definitions": "A level is the Fermi level at which two relaxed charges are equal in energy, whatever barrier lies between them. A vertical level keeps the atoms of its first charge, and has no attraction between electron and hole. Each method's edges are its own highest filled and lowest empty levels of the same cell with nothing added. They can be tail states, and they and the film's own traps can lie on the miscoordinated atoms that a fast quench leaves. U is the level at which a charge gains an electron less that at which it loses one. It is given only at sites where every carrier is on or beside the defect, so its mean needn't be the difference of the mean levels. A carrier counts as spread if under about half of it lies in a sphere of 15 atoms' volume. So small a cell can't hold a shallow, hydrogen-like state. A state with no unpaired electron is spin-restricted. Each method has its own state of each charge, which is the lowest that it found, except that one with a spread carrier has to be 0.7 eV lower to count, and one with a carrier trapped elsewhere 0.5 eV. Charges that weren't tried can be lower, as the film itself can trap further carriers. A bond is any contact within 0.45 Å of the covalent radii's sum that no third atom bridges at over 80°. Formation energies have the Fermi level at the method's own valence edge, and exchange atoms with graphite and O₂ molecules. They leave out what the glass itself gained, where undoing the defect shows a gain. An atom's spin or share is that in its Voronoi cell.", "charges_tried": ["+2", "+1", "0", "−1", "−2"], "site": "1 of 6", "place_angstrom": [5.43, 2.2, 6.05], "bonds_of_the_O_that_was_there_in_r2scan": "In at 2.06, In at 2.08, In at 2.11 Å", "the_host_cells_atoms_by_number_of_bonds_in_r2scan": {"In": {"5": 13, "6": 28, "7": 1}, "O": {"3": 12, "4": 51}}, "structure_before_relaxing_made_from_the_r2scan_host": {"lattice_angstrom": [[11.032, 0.12, -0.12], [0.121, 11.403, -0.137], [-0.122, -0.139, 10.785]], "positions_angstrom": {"In1": [1.84, 6.7, 9.29], "In2": [9.65, 4.87, 6.31], "In3": [7.88, 2.33, 7.94], "In4": [6.54, 10.0, 7.52], "In5": [6.27, 4.1, 5.9], "In6": [9.14, 10.82, 5.7], "In7": [10.49, 5.0, 2.98], "In8": [1.48, 9.78, 8.03], "In9": [4.71, 3.44, 9.56], "In10": [9.07, 2.32, 4.21], "In11": [7.63, 8.54, 10.56], "In12": [1.3, 7.07, 5.53], "In13": [3.9, 9.38, 10.35], "In14": [7.4, 5.58, 8.67], "In15": [5.98, 8.79, 2.44], "In16": [9.4, 11.39, 9.0], "In17": [10.43, 6.89, 0.0], "In18": [6.09, 0.4, -0.04], "In19": [8.51, 10.86, 2.52], "In20": [4.2, 5.75, 4.13], "In21": [5.63, 0.68, 4.68], "In22": [3.38, 11.33, 2.55], "In23": [8.11, 2.72, 0.98], "In24": [0.84, 10.87, 4.02], "In25": [10.73, 3.53, 9.24], "In26": [0.56, 1.65, 6.93], "In27": [2.47, 4.25, 6.71], "In28": [9.64, 7.98, 3.02], "In29": [0.61, 9.61, 0.47], "In30": [5.18, 3.11, 2.17], "In31": [4.46, 6.92, 7.6], "In32": [0.08, 1.75, 1.26], "In33": [7.37, 5.61, 2.56], "In34": [3.83, 9.44, 5.34], "In35": [2.07, 2.82, 3.87], "In36": [2.38, 7.63, 2.38], "In37": [2.73, 0.99, 10.05], "In38": [7.23, 7.51, 5.22], "In39": [3.84, 1.33, 7.13], "In40": [9.63, 8.28, 7.76], "In41": [2.28, 4.39, 0.65], "In42": [5.04, 6.34, 0.45], "O43": [11.32, 8.32, 9.04], "O44": [1.25, 2.34, 10.48], "O45": [8.19, 3.18, 5.94], "O46": [7.68, 1.35, 9.94], "O47": [2.03, 0.44, 7.96], "O48": [2.35, 4.81, 4.66], "O49": [10.49, 6.82, 6.45], "O50": [4.59, 5.3, 6.25], "O51": [3.22, 8.25, 8.75], "O52": [1.77, 9.74, 2.3], "O53": [2.76, 11.08, 4.61], "O54": [3.21, 3.07, 8.21], "O55": [7.74, 0.29, 7.35], "O56": [4.25, 8.27, 1.21], "O57": [9.4, 1.28, 2.34], "O58": [3.17, 7.62, 4.33], "O59": [4.07, -0.02, 0.77], "O60": [2.27, 2.23, 5.83], "O61": [5.77, 9.8, 9.49], "O62": [5.76, 6.7, 9.25], "O63": [0.51, 6.91, 3.53], "O64": [2.31, 6.27, 7.27], "O65": [6.32, 3.76, 8.32], "O66": [4.71, 1.2, 9.24], "O67": [3.56, 5.47, -0.8], "O68": [9.75, 8.83, 0.98], "O69": [7.11, 10.25, 1.09], "O70": [8.75, 7.01, 9.4], "O71": [9.45, 6.16, 1.63], "O72": [8.15, 9.0, 6.35], "O73": [1.39, 7.55, 0.58], "O74": [6.29, 4.51, 0.84], "O75": [9.89, 3.36, 0.29], "O76": [3.86, 2.96, 0.55], "O77": [7.71, 0.51, 4.41], "O78": [5.44, 8.33, 6.4], "O79": [8.49, 3.82, 2.78], "O80": [10.48, 10.32, 7.35], "O81": [6.51, 1.6, 1.68], "O82": [0.45, 3.77, 7.38], "O83": [7.8, 9.0, 3.48], "O84": [1.85, 9.01, 6.16], "O85": [5.81, 4.33, 3.77], "O86": [10.61, 3.81, 4.65], "O87": [10.48, 0.92, 5.24], "O88": [7.49, 5.86, 6.55], "O89": [0.61, 5.17, 10.15], "O90": [10.02, 1.73, 8.23], "O91": [4.06, 1.83, 3.42], "O92": [5.01, 10.98, 6.34], "O93": [8.71, 6.36, 4.12], "O94": [8.34, 9.6, 8.96], "O95": [6.86, 7.3, 1.11], "O96": [2.03, 10.34, 10.03], "O97": [5.9, 6.99, 3.65], "O98": [10.11, 9.96, 3.85], "O99": [1.35, 1.07, 2.79], "O100": [1.04, 3.75, 2.24], "O101": [5.05, 10.3, 3.54], "O102": [3.52, 5.69, 2.01], "O103": [8.98, 4.29, 8.34], "O104": [10.66, 11.5, -0.05], "C105": [5.43, 2.2, 6.05]}}, "gap_in_hse06_ev": 2.2, "gap_in_r2scan_ev": 1.18, "levels": [{"charges": "+2/+1", "above_valence_edge_in_hse06_ev": null, "below_conduction_edge_in_hse06_ev": null, "notes_on_hse06": ["Here there is no value, as a carrier is spread over the cell at charge +2 and +1.", "Here charge +2 is the lowest of those tried in some or all of the gap, with a spread electron, so the defect probably ionises further. That state's energy and range are rough."]}, {"charges": "+1/0", "above_valence_edge_in_hse06_ev": null, "below_conduction_edge_in_hse06_ev": null, "notes_on_hse06": ["Here there is no value, as a carrier is spread over the cell at charge +1."]}, {"charges": "0/−1", "above_valence_edge_in_hse06_ev": 3.39, "below_conduction_edge_in_hse06_ev": -1.2, "above_valence_edge_in_r2scan_ev": 2.47, "notes_on_hse06": ["Here it lies above the conduction edge, so charge −1 is at best metastable."]}, {"charges": "−1/−2", "above_valence_edge_in_hse06_ev": 2.9, "below_conduction_edge_in_hse06_ev": -0.71, "above_valence_edge_in_r2scan_ev": 2.3, "notes_on_hse06": ["Here it lies above the conduction edge, so charge −2 is at best metastable."]}, {"charges": "0/−2", "above_valence_edge_in_hse06_ev": 3.15, "below_conduction_edge_in_hse06_ev": -0.95, "above_valence_edge_in_r2scan_ev": 2.39, "notes_on_hse06": ["Here it lies above the conduction edge, so charge −2 is at best metastable."]}], "vertical_levels": [{"from_charge": "0", "to_charge": "+1", "above_valence_edge_in_hse06_ev": 1.35, "below_conduction_edge_in_hse06_ev": 0.85}, {"from_charge": "−1", "to_charge": "0", "above_valence_edge_in_hse06_ev": 1.31, "below_conduction_edge_in_hse06_ev": 0.88}, {"from_charge": "−2", "to_charge": "−1", "above_valence_edge_in_hse06_ev": 1.88, "below_conduction_edge_in_hse06_ev": 0.31}], "u_by_charge_in_hse06_ev": {"−1": -0.49}, "states_in_hse06": [{"charge": "+2", "unpaired_electrons": 0, "carriers": "some spread over the cell", "lowest_of_the_charges_tried_at_fermi_levels": "throughout the gap", "bonds_of_the_added_C": "O at 1.25, O at 1.29, In at 2.23 Å", "new_bonds_between_anions": ["O85–C105 at 1.25 Å", "O91–C105 at 1.29 Å"], "other_minima": [{"uncorrected_energy_over_this_in_hse06_ev": 0.15, "unpaired_electrons": 0}], "unpaired_electrons_tried_in_either_method": [0, 2], "starts": {"HSE06": 3, "r²SCAN": 13}, "largest_force_ev_per_angstrom": 0.013, "relaxed_positions_of_atoms_that_moved_over_0.15_angstrom": {"In3": [7.96, 2.25, 7.76], "In5": [6.42, 4.44, 5.97], "In7": [10.95, 5.24, 3.19], "In9": [4.85, 3.23, 9.37], "In11": [7.31, 8.38, 10.34], "In12": [1.29, 7.15, 5.71], "In14": [7.35, 5.37, 8.94], "In15": [6.12, 8.88, 2.34], "In19": [8.98, 10.89, 2.0], "In20": [4.12, 5.64, 4.21], "In21": [6.11, 0.33, 4.91], "In23": [8.04, 2.76, 0.75], "In28": [9.77, 7.99, 3.16], "In30": [5.34, 3.38, 1.81], "In33": [7.7, 5.82, 2.75], "In35": [1.74, 2.85, 3.91], "In36": [2.43, 7.83, 2.45], "In38": [7.13, 7.48, 5.44], "In39": [3.64, 1.18, 7.12], "In41": [2.29, 4.29, 0.43], "O43": [11.26, 8.4, 9.18], "O45": [8.18, 3.23, 5.75], "O46": [7.68, 1.22, 9.73], "O48": [2.19, 4.88, 4.68], "O49": [10.55, 6.89, 6.65], "O55": [7.46, 0.37, 6.79], "O57": [9.32, 1.56, 2.2], "O58": [3.44, 7.62, 4.24], "O63": [0.69, 7.11, 3.67], "O65": [6.3, 3.54, 7.89], "O66": [4.65, 1.04, 9.13], "O68": [9.85, 8.87, 1.18], "O69": [7.24, 10.15, 1.05], "O71": [9.63, 6.15, 1.83], "O74": [6.37, 4.4, -0.15], "O76": [3.86, 2.89, 0.37], "O77": [7.97, 0.27, 4.08], "O79": [7.38, 3.81, 2.54], "O81": [6.39, 1.66, 1.36], "O82": [0.37, 3.77, 7.25], "O83": [7.69, 8.19, 3.55], "O85": [5.1, 3.27, 4.67], "O86": [10.72, 3.5, 4.28], "O88": [7.6, 6.0, 6.84], "O91": [4.1, 1.98, 3.28], "O93": [9.21, 5.99, 4.36], "O95": [6.84, 7.16, 1.2], "O97": [6.23, 5.89, 4.31], "O100": [1.19, 3.9, 2.13], "O101": [5.18, 10.22, 3.61], "O102": [4.27, 5.17, 2.13], "O104": [10.48, 11.44, 0.23], "C105": [4.92, 2.1, 4.27]}}, {"charge": "+1", "unpaired_electrons": 1, "carriers": "some spread over the cell", "bonds_of_the_added_C": "O at 1.33, O at 1.38, In at 2.20 Å", "new_bonds_between_anions": ["O85–C105 at 1.33 Å", "O91–C105 at 1.38 Å"], "atoms_with_most_spin": [{"atom": "C105", "spin": 0.51}, {"atom": "O85", "spin": 0.13, "from_the_added_atom_angstrom": 1.3, "bonds": "C at 1.33, In at 2.15, In at 2.42 Å"}], "other_minima": [{"uncorrected_energy_over_this_in_hse06_ev": 1.1, "unpaired_electrons": 1, "carriers": "on or beside the defect"}], "unpaired_electrons_tried_in_either_method": [1, 3], "starts": {"HSE06": 4, "r²SCAN": 12}, "largest_force_ev_per_angstrom": 0.037, "relaxed_positions_of_atoms_that_moved_over_0.15_angstrom": {"In3": [7.97, 2.25, 7.75], "In5": [6.41, 4.42, 5.94], "In7": [10.98, 5.25, 3.18], "In9": [4.91, 3.18, 9.39], "In10": [8.94, 2.34, 4.02], "In11": [7.31, 8.37, 10.34], "In12": [1.31, 7.1, 5.7], "In14": [7.37, 5.36, 8.92], "In15": [6.12, 8.86, 2.35], "In19": [8.97, 10.88, 2.01], "In20": [4.14, 5.62, 4.21], "In21": [6.09, 0.36, 4.89], "In23": [8.0, 2.81, 0.71], "In28": [9.77, 8.0, 3.16], "In30": [5.3, 3.25, 2.05], "In33": [7.72, 5.8, 2.75], "In35": [1.77, 2.85, 3.88], "In36": [2.45, 7.85, 2.46], "In38": [7.16, 7.48, 5.44], "In39": [3.68, 1.23, 6.93], "In41": [2.34, 4.26, 0.42], "In42": [5.14, 6.2, 0.43], "O43": [11.28, 8.39, 9.18], "O45": [8.21, 3.25, 5.75], "O46": [7.68, 1.23, 9.74], "O48": [2.17, 4.92, 4.7], "O49": [10.56, 6.88, 6.64], "O54": [3.32, 2.99, 8.1], "O55": [7.48, 0.37, 6.81], "O57": [9.32, 1.53, 2.16], "O58": [3.48, 7.62, 4.22], "O63": [0.71, 7.13, 3.66], "O65": [6.31, 3.53, 7.87], "O66": [4.7, 1.03, 9.12], "O68": [9.87, 8.88, 1.18], "O69": [7.24, 10.13, 1.05], "O71": [9.65, 6.15, 1.82], "O74": [6.48, 4.39, -0.18], "O76": [3.92, 2.87, 0.39], "O77": [7.96, 0.29, 4.08], "O79": [7.49, 3.76, 2.59], "O81": [6.41, 1.65, 1.4], "O83": [7.7, 8.24, 3.56], "O85": [5.28, 3.34, 4.47], "O86": [10.7, 3.5, 4.22], "O88": [7.6, 5.98, 6.82], "O91": [3.96, 1.97, 3.43], "O93": [9.23, 6.01, 4.36], "O95": [6.86, 7.13, 1.22], "O97": [6.25, 5.92, 4.29], "O100": [1.24, 3.92, 2.12], "O101": [5.16, 10.22, 3.6], "O102": [4.33, 5.12, 2.14], "O104": [10.51, 11.43, 0.19], "C105": [4.8, 2.1, 4.51]}}, {"charge": "0", "unpaired_electrons": 0, "carriers": "on or beside the defect", "formation_energy_in_r2scan_ev": 6.59, "bonds_of_the_added_C": "O at 1.49, In at 2.13, In at 2.17, In at 2.23 Å", "new_bonds_between_anions": ["O91–C105 at 1.49 Å"], "other_minima": [{"uncorrected_energy_over_this_in_hse06_ev": -0.37, "unpaired_electrons": 0, "carriers": "some spread over the cell"}, {"uncorrected_energy_over_this_in_hse06_ev": 0.13, "unpaired_electrons": 0}], "unpaired_electrons_tried_in_either_method": [0, 2], "starts": {"HSE06": 3, "r²SCAN": 22}, "largest_force_ev_per_angstrom": 0.055, "relaxed_positions_of_atoms_that_moved_over_0.15_angstrom": {"In5": [5.96, 3.74, 5.72], "In11": [7.26, 8.42, 10.35], "In17": [10.43, 7.15, 0.07], "In19": [8.78, 10.69, 2.32], "In21": [6.07, 0.39, 4.94], "In22": [3.52, 11.42, 2.69], "In24": [0.92, 10.99, 4.05], "In26": [0.38, 1.6, 7.03], "In27": [2.26, 4.18, 6.8], "In28": [9.76, 7.97, 3.21], "In29": [0.76, 9.76, 0.64], "In30": [5.17, 3.17, 2.03], "In33": [7.44, 5.74, 2.64], "In35": [1.93, 3.01, 3.88], "In38": [7.13, 7.41, 5.4], "In39": [3.56, 1.25, 6.63], "In40": [9.48, 8.06, 7.7], "O43": [11.21, 8.23, 8.95], "O45": [8.07, 3.28, 5.83], "O48": [2.53, 4.86, 4.81], "O49": [10.7, 6.78, 6.41], "O50": [5.26, 5.67, 6.06], "O52": [1.93, 9.83, 2.41], "O53": [2.84, 11.18, 4.72], "O54": [3.35, 2.97, 8.01], "O55": [7.54, 0.39, 7.01], "O60": [1.88, 2.31, 5.78], "O64": [2.49, 6.19, 7.27], "O65": [6.24, 3.69, 8.03], "O68": [9.97, 9.05, 1.24], "O70": [8.67, 7.0, 9.59], "O71": [9.47, 6.34, 1.7], "O73": [1.44, 7.71, 0.56], "O74": [6.13, 4.36, 0.31], "O77": [7.97, 0.38, 4.25], "O82": [0.3, 3.77, 7.44], "O83": [7.95, 9.01, 3.37], "O85": [5.83, 4.51, 3.43], "O88": [8.06, 6.39, 6.98], "O91": [4.04, 2.21, 3.68], "O93": [8.71, 6.32, 4.27], "O97": [5.98, 7.13, 3.7], "O98": [10.34, 9.89, 3.99], "C105": [4.78, 2.09, 4.96]}}, {"charge": "−1", "unpaired_electrons": 1, "carriers": "on or beside the defect", "formation_energy_in_r2scan_ev": 9.06, "correction_included_in_hse06_ev": 0.1, "bonds_of_the_added_C": "In at 2.08, In at 2.11, In at 2.13 Å", "atoms_with_most_spin": [{"atom": "C105", "spin": 0.85}], "other_minima": [{"uncorrected_energy_over_this_in_hse06_ev": -0.27, "unpaired_electrons": 1, "carriers": "some spread over the cell"}, {"uncorrected_energy_over_this_in_hse06_ev": 0.19, "unpaired_electrons": 1}], "unpaired_electrons_tried_in_either_method": [1], "starts": {"HSE06": 3, "r²SCAN": 18}, "largest_force_ev_per_angstrom": 0.012, "relaxed_positions_of_atoms_that_moved_over_0.15_angstrom": {"In21": [5.82, 0.51, 4.81], "In22": [3.4, 11.51, 2.61], "In35": [1.89, 2.94, 3.88], "O48": [2.29, 4.95, 4.73], "O77": [7.86, 0.41, 4.4], "O91": [3.75, 2.12, 3.24], "O92": [5.01, 10.83, 6.43], "C105": [5.34, 2.21, 5.91]}}, {"charge": "−2", "unpaired_electrons": 0, "formation_energy_in_r2scan_ev": 11.36, "correction_included_in_hse06_ev": 0.42, "bonds_of_the_added_C": "In at 2.09, In at 2.15, In at 2.18, In at 2.19 Å", "other_minima": [{"uncorrected_energy_over_this_in_hse06_ev": 0.21, "unpaired_electrons": 0}], "unpaired_electrons_tried_in_either_method": [0], "starts": {"HSE06": 2, "r²SCAN": 9}, "largest_force_ev_per_angstrom": 0.016, "relaxed_positions_of_atoms_that_moved_over_0.15_angstrom": {"In3": [7.63, 2.18, 7.74], "In6": [9.26, 10.72, 5.65], "In7": [10.34, 5.01, 2.91], "In21": [5.79, 0.76, 4.95], "In22": [3.5, 11.43, 2.69], "In23": [7.82, 3.13, 0.41], "In24": [0.71, 11.08, 3.7], "In35": [1.69, 3.0, 3.96], "In39": [3.93, 1.38, 7.25], "O45": [8.35, 3.29, 5.75], "O46": [7.67, 1.2, 9.77], "O48": [2.28, 4.93, 4.73], "O51": [3.27, 8.19, 8.88], "O52": [1.69, 9.81, 2.19], "O53": [2.58, 10.97, 4.53], "O55": [7.85, 0.07, 7.23], "O57": [9.84, 0.95, 2.56], "O65": [6.64, 3.7, 9.37], "O66": [4.61, 1.21, 9.4], "O74": [6.21, 4.66, 1.07], "O75": [9.81, 3.3, 0.17], "O79": [8.52, 3.75, 2.61], "O81": [6.63, 1.79, 1.44], "O84": [2.03, 8.85, 6.33], "O86": [10.72, 3.73, 4.49], "O91": [4.4, 1.7, 3.57], "O92": [4.94, 10.89, 6.46], "O99": [1.53, 1.28, 2.68], "O100": [0.92, 3.87, 2.17], "C105": [5.78, 2.23, 6.56]}}]}